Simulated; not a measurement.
{"formula": "ZnGeAsP", "space_group": "I2_12_12_1", "property": "electric field gradients and quadrupole couplings", "method": {"name": "r²SCAN", "program": "dft", "known_error": "In our tests on 74 crystals, 83 quadrupole couplings of various elements lay typically 10% from the measured ones, and within 25% four times in five, though small ones can be far off."}, "notes": ["The gradients are for atoms at rest. Vzz is the tensor's principal value of largest size. A coupling is the size of eQVzz/h, for the isotope's tabulated quadrupole moment Q (Stone, IAEA, INDC(NDS)-0833, 2021).", "The remaining notes are on the crystal's structure and ground state.", "The gap in r²SCAN is typically 20 to 30% too narrow, by our tests."], "values": {"sites": {"Zn": {"Vzz_1e21_V_per_m2": -1.47, "asymmetry": 0.02, "isotope": "67Zn", "quadrupole_coupling_size_MHz": 4.34, "highest_NQR_line_MHz": 1.3}, "Ge": {"Vzz_1e21_V_per_m2": -0.6, "asymmetry": 0.59, "isotope": "73Ge", "quadrupole_coupling_size_MHz": 2.85, "highest_NQR_line_MHz": 0.461}, "As": {"Vzz_1e21_V_per_m2": -18.4, "asymmetry": 0.72, "Vzz_axis": "at 87° to its shortest bond (to Ge)", "isotope": "75As", "quadrupole_coupling_size_MHz": 139, "highest_NQR_line_MHz": 75.1}, "P": {"Vzz_1e21_V_per_m2": -7.37, "asymmetry": 0.77}}}, "structure": {"cell": {"a": 5.534, "b": 5.574, "c": 10.975}, "sites": [["Zn", "4c", 0, 0.25, 0.1166], ["Ge", "4c", 0, 0.25, 0.6223], ["As", "4a", 0.7533, 0, 0.25], ["P", "4b", 0.25, 0.992, 0]], "relaxed_in": "r²SCAN", "starting_structure": "a calculated one from the Materials Project"}, "ground_state": {"method": "r²SCAN", "program": "dft", "energy_above_hull_meV_per_atom": 7, "magnetic_order": "none"}, "notes_on_the_results": {"notes": ["By Löwdin's projections, As's p orbital along the axis of Vzz holds 1.60 electrons, and the two across it 1.17 each on average. These counts move charge from anions to cations, so they compare only between sites with like neighbours, and to about 0.03 electron. In our tests such counts followed large changes of a gradient, but not always those of about 10%."]}, "run_times": {"this_property": ["r²SCAN single point with electric field gradients (8 atoms, 245 k-points): 24 s on 4 vCPUs (Intel Xeon).", "r²SCAN single point (8 atoms, 245 k-points): 20 s on 4 vCPUs (AMD EPYC).", "Together these used 2.9 vCPU-minutes."]}}